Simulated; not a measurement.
{"formula": "AgAlS2", "space_group": "R-3m", "property": "Seebeck coefficient against doping and temperature", "of": {"carriers": "electrons"}, "method": {"name": "Boltzmann equation at a constant relaxation time, on r²SCAN's bands with spin–orbit coupling", "program": "The DFT code and BoltzTraP2 26.3.1", "known_error": "In our only tests with gaps over 1 eV in r²SCAN, on three oxides and TiCoSb, whose gaps reach 2.2 eV, it fell short of all 14 measured coefficients, typically by a third."}, "notes": ["BoltzTraP2 interpolated the bands from 532 k-points that symmetry leaves distinct, and misses further points near the edges by about 1 meV.", "Each mass is that of one parabolic band with as many electrons and the same conductivity or Seebeck coefficient.", "The values without an axis are for grains of all orientations side by side.", "While one sign of carrier conducts, the coefficient depends on how the relaxation time changes with energy, and not on its length. The second set of values has scattering in proportion to the density of states, which in doped crystals missed measurements by more, nearly always falling short, and sometimes had the wrong sign.", "The highest power factor is sought among the dopings of 10¹⁷ to 10²¹ per cm³ that give the coefficient the carriers' own sign, and leave the Fermi level within 0.5 eV of the gap.", "Doping only moves the Fermi level in the static crystal's bands, which is crude at 10²¹ per cm³. Phonon drag and polarons are left out, and whether the crystal can be so doped or so heated isn't calculated.", "The remaining notes are on the crystal's structure and ground state.", "r²SCAN puts Cu's and Ag's filled d levels too high, so such a compound's gap is typically 0.6 to 1.1 eV too narrow, and can close."], "values": {"net_doping_per_cm3": [1e+18, 1e+19, 1e+20, 1e+21], "seebeck_coefficient_microvolt_per_K": {"300 K": [-520, -323, -144, -37], "600 K": [-610, -413, -221, -73], "900 K": [-663, -465, -270, -104]}, "seebeck_coefficient_with_scattering_by_density_of_states_microvolt_per_K": {"300 K": [-469, -274, -107, -20], "600 K": [-561, -364, -176, -42], "900 K": [-612, -414, -222, -63]}, "seebeck_coefficient_by_axis_microvolt_per_K": {"a": {"300 K": [-512, -316, -137, -34], "600 K": [-600, -403, -212, -67], "900 K": [-653, -455, -261, -97]}, "c": {"300 K": [-535, -339, -157, -41], "600 K": [-626, -429, -235, -80], "900 K": [-678, -480, -285, -113]}}, "conductivity_over_relaxation_time_1e18_per_ohm_m_s": {"300 K": [0.068, 0.68, 6.8, 64], "600 K": [0.068, 0.68, 6.7, 63], "900 K": [0.066, 0.66, 6.6, 62]}, "conductivity_over_relaxation_time_by_axis_1e18_per_ohm_m_s": {"a": {"300 K": [0.068, 0.68, 6.6, 53], "600 K": [0.063, 0.63, 6.2, 52], "900 K": [0.059, 0.59, 5.8, 50]}, "c": {"300 K": [0.067, 0.68, 7.4, 86], "600 K": [0.076, 0.76, 7.9, 86], "900 K": [0.08, 0.8, 8.1, 85]}}, "fermi_level_above_the_conduction_band_bottom_eV": {"300 K": [-0.09, -0.03, 0.05, 0.28], "600 K": [-0.24, -0.12, 0.02, 0.28], "900 K": [-0.4, -0.22, -0.03, 0.26]}, "conductivity_mass_in_electron_masses": {"300 K": [0.42, 0.41, 0.41, 0.44], "600 K": [0.42, 0.42, 0.42, 0.45], "900 K": [0.43, 0.43, 0.43, 0.46]}, "seebeck_mass_in_electron_masses": {"300 K": [1.2, 1.2, 1.2, 1.2], "600 K": [1.2, 1.2, 1.2, 1.3], "900 K": [1.2, 1.2, 1.2, 1.3]}, "highest_power_factor_over_relaxation_time_1e10_W_per_m_K2_s": {"300 K": 14, "600 K": 39, "900 K": 70}, "doping_at_that_power_factor_per_cm3": {"300 K": 1e+20, "600 K": 3e+20, "900 K": 6e+20}, "seebeck_coefficient_at_that_power_factor_microvolt_per_K": {"300 K": -129, "600 K": -136, "900 K": -137}, "gap_of_these_bands_eV": 2.15}, "structure": {"cell": {"a": 3.53, "c": 21.859}, "sites": [["Ag", "3a", 0, 0, 0], ["Al", "3b", 0, 0, 0.5], ["S", "6c", 0, 0, 0.108]], "relaxed_in": "r²SCAN", "starting_structure": "a calculated one from the Alexandria database"}, "ground_state": {"method": "r²SCAN", "program": "dft", "energy_above_hull_meV_per_atom": 57, "magnetic_order": "none"}, "notes_on_the_results": {"notes": ["The bands have a gap of 2.15 eV, against a gap of 2.16 eV without spin–orbit coupling.", "Within 0.3 eV of their bottom, the conduction bands have minima at the zone-boundary point k = (0.5, 0, 0.5) (3 valleys) and at Γ (one valley, 0.04 eV higher). Here k is in the reciprocal axes of the conventional cell. Valleys with a barrier of under 15 meV between them count as one.", "The remaining notes are on the crystal's structure and ground state.", "The crystal lies 57 meV per atom above another structure of this formula, a measured one (COD 1509153) in space group I-42d."]}, "run_times": {"this_property": ["r²SCAN+SOC single point with band energies (4 atoms, 196 k-points, bands at 66 k-points): 15 s on 4 vCPUs (Intel Xeon).", "r²SCAN+SOC single point with band energies, 2 runs (4 atoms, 196 k-points): 9 s (bands at 247 k-points) and 11 s (bands at 259 k-points) on 16 vCPUs (Intel Xeon).", "BoltzTraP2, band interpolation and Boltzmann transport (4 atoms, 5 bands, 532 irreducible k-points): 6 s on 4 vCPUs (AMD EPYC).", "BoltzTraP2, band interpolation and search for valleys (4 atoms, 5 bands, 532 irreducible k-points): 5 s on 4 vCPUs (AMD EPYC).", "Together these used 7.1 vCPU-minutes."]}}